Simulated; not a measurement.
{"formula": "K2NaH2Cl", "space_group": "P4/mmm", "property": "relaxed structure and formation energy", "method": {"name": "r²SCAN", "program": "dft", "known_error": "On compounds other than oxides and halides in our tests, it missed measured formation enthalpies by 0.06 eV per atom and volumes by 1.6% on average. Its competing phases and elements may have used any of our builds. Put on one zero, their energies agreed within 0.13 meV per atom in nine of ten, but about one magnetic run in fifty ended in another state."}, "notes": ["A learned potential took the relaxation's first steps, and DFT finished it. No distortion of lower symmetry was looked for, except any that an order of spins or orbitals brings, so the crystal may be unstable against one.", "The hull is built from a list of measured and predicted phases of these elements, in the same method. Most of those were relaxed by a learned potential and then loosely by DFT, which in a few left the potential's cell as it was.", "The formation energy leaves out zero-point energy, which matters with so much hydrogen.", "The formation energy is relative to bcc K, bcc Na, H₂ molecules and Cl₂ molecules.", "Our list of phases has no other structure of this formula, so none was compared.", "The gap in r²SCAN is typically 20 to 30% too narrow, by our tests."], "values": {"formation_energy_eV_per_atom": -0.877, "energy_above_hull_meV_per_atom": 62, "cohesive_energy_eV_per_atom": 2.33, "band_gap_eV": 2.95, "gap_is_direct": true, "least_direct_gap_eV": 2.95, "density_g_per_cm3": 1.81, "volume_Å3_per_atom": 21.22, "magnetic_order": "none", "dimensions_of_bonding": 3, "is_polar": false, "nearest_neighbours_Å": {"Na–H": 2.16, "K–H": 2.77, "Na–Cl": 3.4}, "neighbours": {"K": "4 H at 2.77 Å, 2 K at 3.33 and 3.46 Å and 4 Cl at 3.48 Å [KH₄Cl₄ square antiprism]", "Na": "4 H at 2.16 Å and 2 Cl at 3.40 Å (Cl–Na–Cl 180°) [NaH₄Cl₂ octahedron]", "H": "2 Na at 2.16 Å (180° apart) and 4 K at 2.77 Å", "Cl": "2 Na at 3.40 Å and 8 K at 3.48 Å"}, "shortest_distances_of_other_pairs_Å": {"K–Na": 3.52}, "lowest_mixture_of_other_formulas": [{"formula": "KCl", "space_group": "Fm-3m", "share_of_atoms": 0.333, "formation_energy_eV_per_atom": -2.238, "structure_is_from": "the Materials Project"}, {"formula": "KH", "space_group": "Fm-3m", "share_of_atoms": 0.333, "formation_energy_eV_per_atom": -0.292, "structure_is_from": "the Materials Project"}, {"formula": "NaH", "space_group": "Fm-3m", "share_of_atoms": 0.333, "formation_energy_eV_per_atom": -0.288, "structure_is_from": "the Materials Project"}], "energy_above_that_mixture_meV_per_atom": 62}, "structure": {"cell": {"a": 4.329, "c": 6.794}, "sites": [["K", "2g", 0, 0, 0.2549], ["Na", "1c", 0.5, 0.5, 0], ["H", "2f", 0, 0.5, 0], ["Cl", "1d", 0.5, 0.5, 0.5]], "relaxed_in": "r²SCAN", "before_relaxation": {"source": "a calculated one from the Alexandria database", "space_group": "P4/mmm", "cell": {"a": 4.355, "c": 6.941}, "sites": [["K", "2g", 0, 0, 0.2523], ["Na", "1c", 0.5, 0.5, 0], ["H", "2f", 0, 0.5, 0], ["Cl", "1d", 0.5, 0.5, 0.5]]}}, "notes_on_the_results": {"notes": ["Through its 4 H and 2 Cl, Na shares corners with 6 Na (Na–H/Cl–Na 180°). That count leaves out K.", "No moments survive from a start with parallel spins.", "The band gap is direct, at Z."]}, "run_times": {"relaxation_and_ground_state": ["The learned potential PET-MAD, first guess at the structure, which DFT may not use (6 atoms): 17 s on 4 vCPUs (AMD EPYC).", "r²SCAN single point, 2 runs (6 atoms): 7 s (72 k-points, spin-polarised) and 7 s (294 k-points) on 4 vCPUs (Intel Xeon).", "r²SCAN relaxation (6 atoms, 72 k-points, 5 steps): 9 s on 4 vCPUs (Intel Xeon).", "r²SCAN single point with band energies, 3 runs (6 atoms, 64 k-points): from 5 s (bands at 17 k-points) to 9 s (bands at 65 k-points) on 4 vCPUs (Intel Xeon), summing to 21 s.", "Together these used 4.1 vCPU-minutes."]}}